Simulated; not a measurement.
{"series": "The hops that limit the travel of guests with a vacancy of In in zinc-blende InP, at the charge -3", "what_changes": "the guest", "about": "These values are gathered from the members' own records, and the series may have further members that aren't given here. A pair of members is compared in the methods that have both. The methods disagree on it if two put it in opposite orders, each by more than any stated margin, and it's otherwise too close to tell if one is within that margin. Signs are counted likewise. A percentage is null where the mean size is within the margin. Agreement between methods doesn't show that they're right.", "quantities": [{"quantity": "the migration volume, in Å³", "methods_and_checks": ["Plane-wave PAW DFT, from supercells' stresses, with each method on its own lattice. This kind missed its check against measurements. The main methods missed five measured migration volumes, all small, by 93% of their mean size on average. Only one was in a host with a gap, germanium, where r²SCAN has the right sign but over twice the size. No saddle's anisotropy was checked. A migration volume can depend on the supercell's size, mostly in oxides and Ge. In r²SCAN a larger supercell changed 13 of 77 migration volumes by over 10% and 0.5 Å³, with a median of 19% among those. Ten of them were among the 32 in oxides, and two among the five in Ge."], "members": [{"member": "Al on a site of In paired with a vacancy of In", "note": "The atom that moves most is Al.", "r²SCAN": -3.4, "HSE06": -3.8, "PBEsol": -2.0}, {"member": "B on a site of In paired with a vacancy of In", "note": "The atom that moves most is B.", "r²SCAN": 17.3, "HSE06": 18.2, "PBEsol": 15.6}, {"member": "Fe on a site of In paired with a vacancy of In", "note": "The atom that moves most is In.", "r²SCAN": 0.2, "HSE06": -3.2, "PBEsol": 2.4}, {"member": "Ga on a site of In paired with a vacancy of In", "note": "The atom that moves most is Ga.", "r²SCAN": -0.3, "HSE06": -0.8, "PBEsol": 0.0}, {"member": "Sc on a site of In paired with a vacancy of In", "note": "The atom that moves most is In.", "r²SCAN": -0.2, "HSE06": -1.0, "PBEsol": 1.9}, {"member": "Y on a site of In paired with a vacancy of In", "note": "The atom that moves most is In.", "r²SCAN": -1.3, "HSE06": -2.0, "PBEsol": -0.1}], "agreement": {"margin": 0.7, "all methods": {"on_each_member's_sign": {"agree": 2, "disagree": 2, "too_close_to_tell": 2}, "on_each_pair's_order": {"agree": 9, "disagree": 2, "too_close_to_tell": 4}}, "HSE06 against r²SCAN": {"on_each_member's_sign": {"agree": 3, "disagree": 0, "too_close_to_tell": 3}, "on_each_pair's_order": {"agree": 10, "disagree": 1, "too_close_to_tell": 4}, "mean_difference": -0.817, "mean_absolute_difference_as_percent_of_the_mean_size": 29.5, "mean_absolute_difference_in_changes_between_members_as_percent_of_their_mean_size": 21.2}, "PBEsol against r²SCAN": {"on_each_member's_sign": {"agree": 2, "disagree": 0, "too_close_to_tell": 4}, "on_each_pair's_order": {"agree": 11, "disagree": 0, "too_close_to_tell": 4}, "mean_difference": 0.917, "mean_absolute_difference_as_percent_of_the_mean_size": 39.2, "mean_absolute_difference_in_changes_between_members_as_percent_of_their_mean_size": 23.2}}}]}